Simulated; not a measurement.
{"formula": "C2H12B2N2", "space_group": "P2_1/c", "property": "electric field gradients and quadrupole couplings", "method": {"name": "r²SCAN+rVV10", "program": "dft", "known_error": "In our tests on 74 crystals, 83 quadrupole couplings of various elements lay typically 10% from the measured ones, and within 25% four times in five, though small ones can be far off."}, "notes": ["The gradients are for atoms at rest. Vzz is the tensor's principal value of largest size. A coupling is the size of eQVzz/h, for the isotope's tabulated quadrupole moment Q (Stone, IAEA, INDC(NDS)-0833, 2021). A site's number counts its element's sites in the structure's order.", "Our tests had no ²H, and no ¹⁴N in a molecule. Where water or a CH₃, NH₃ or NH₄ group turns, a measured coupling is an average, and can be far smaller.", "The remaining notes are on the crystal's structure and ground state.", "In a crystal of molecules, the gap in r²SCAN+rVV10 was typically 35 to 45% narrower than by G₀W₀ in our tests."], "values": {"sites": {"C": {"Vzz_1e21_V_per_m2": 4.22, "asymmetry": 0.59}, "H1": {"Vzz_1e21_V_per_m2": 2.72, "asymmetry": 0.08, "isotope": "2H", "quadrupole_coupling_size_MHz": 0.188, "highest_NQR_line_MHz": 0.145}, "H2": {"Vzz_1e21_V_per_m2": 3.21, "asymmetry": 0.04, "isotope": "2H", "quadrupole_coupling_size_MHz": 0.222, "highest_NQR_line_MHz": 0.169}, "H3": {"Vzz_1e21_V_per_m2": 1.77, "asymmetry": 0.1, "isotope": "2H", "quadrupole_coupling_size_MHz": 0.122, "highest_NQR_line_MHz": 0.095}, "H4": {"Vzz_1e21_V_per_m2": 1.77, "asymmetry": 0.05, "isotope": "2H", "quadrupole_coupling_size_MHz": 0.122, "highest_NQR_line_MHz": 0.093}, "H5": {"Vzz_1e21_V_per_m2": 2.72, "asymmetry": 0.1, "isotope": "2H", "quadrupole_coupling_size_MHz": 0.188, "highest_NQR_line_MHz": 0.146}, "H6": {"Vzz_1e21_V_per_m2": 3.27, "asymmetry": 0.05, "isotope": "2H", "quadrupole_coupling_size_MHz": 0.226, "highest_NQR_line_MHz": 0.172}, "B": {"Vzz_1e21_V_per_m2": 1.38, "asymmetry": 0.25, "Vzz_axis": "towards a neighbouring N", "isotope": "11B", "quadrupole_coupling_size_MHz": 1.35, "highest_NQR_line_MHz": 0.684}, "N": {"Vzz_1e21_V_per_m2": -3.59, "asymmetry": 0.36, "isotope": "14N", "quadrupole_coupling_size_MHz": 1.78, "highest_NQR_line_MHz": 1.49}}}, "structure": {"cell": {"a": 4.498, "b": 6.703, "c": 9.601, "beta": 117.6}, "sites": [["C", "4e", 0.0547, 0.2176, 0.0474], ["H", "4e", 0.0354, 0.6413, 0.9289], ["H", "4e", 0.1766, 0.7282, 0.1934], ["H", "4e", 0.2111, 0.5187, 0.3422], ["H", "4e", 0.2697, 0.0836, 0.3033], ["H", "4e", 0.2995, 0.2472, 0.0529], ["H", "4e", 0.4117, 0.6494, 0.6346], ["B", "4e", 0.0679, 0.0458, 0.1676], ["N", "4e", 0.1723, 0.66, 0.6201]], "relaxed_in": "r²SCAN+rVV10", "starting_structure": "a measured one from the Crystallography Open Database"}, "ground_state": {"method": "r²SCAN+rVV10", "program": "dft", "energy_above_hull_meV_per_atom": 205, "magnetic_order": "none"}, "notes_on_the_results": {"notes": ["By Löwdin's projections, B's p orbital along the axis of Vzz holds 0.62 electrons, and the two across it 0.90 each on average. These counts move charge from anions to cations, so they compare only between sites with like neighbours, and to about 0.03 electron. In our tests such counts followed large changes of a gradient, but not always those of about 10%.", "The remaining notes are on the crystal's structure and ground state.", "Its volume ends 6% smaller than in the measured structure from which it began. The calculation leaves out thermal and zero-point expansion."]}, "run_times": {"this_property": ["r²SCAN+rVV10 single point with electric field gradients (36 atoms, 144 k-points): 6 s on 16 vCPUs (AMD EPYC).", "r²SCAN+rVV10 single point (36 atoms, 144 k-points): 11 s on 16 vCPUs (AMD EPYC).", "Together these used 4.5 vCPU-minutes."]}}